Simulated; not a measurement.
{"formula": "Zr5Bi4", "space_group": "I4/m", "property": "relaxed structure and formation energy", "method": {"name": "r²SCAN+rVV10", "program": "dft", "known_error": "On compounds with a large volume per atom in our tests, it missed measured formation enthalpies by 0.06 eV per atom and volumes by 1.7% on average. Its competing phases and elements may have used any of our builds. Put on one zero, their energies agreed within 0.13 meV per atom in nine of ten, but about one magnetic run in fifty ended in another state."}, "notes": ["A learned potential took the relaxation's first steps, and DFT finished it. No distortion of lower symmetry was looked for, except any that an order of spins or orbitals brings, so the crystal may be unstable against one.", "The values with spin–orbit coupling rest on a further run, with no atom moved and the spins started along c. All the others leave it out. In our tests on four compounds of Pb, formation energies lay 0.12 eV per atom below measured enthalpies on average without the coupling, and 0.03 below with it.", "The hull is built from a list of measured and predicted phases of these elements, in the same method. Most of those were relaxed by a learned potential and then loosely by DFT, which in a few left the potential's cell as it was.", "In our tests the cohesive energies of 22 transition metals missed by 0.4 eV per atom on average, and a compound carries its elements' errors in proportion.", "Without spin–orbit coupling, which lowers free atoms of Tl, Pb, Bi and Po, the cohesive energy is too high.", "The states at the Fermi level are averaged over about 0.1 eV.", "A label such as Zr1 counts that element's sites, in the structure's order."], "caution": "Some of these results are doubtful; see the notes after them.", "values": {"formation_energy_eV_per_atom": -0.414, "energy_above_hull_meV_per_atom": 89, "cohesive_energy_eV_per_atom": 4.87, "band_gap_eV": 0.0, "states_at_fermi_level_per_eV_per_atom": 0.77, "unenhanced_sommerfeld_coefficient_mJ_per_K2_per_mol_of_atoms": 1.82, "density_g_per_cm3": 8.84, "volume_Å3_per_atom": 26.97, "magnetic_order": "ferromagnetic", "kind_of_order_is_decided_in_this_method": true, "net_moment_μB_per_formula_unit": 2.71, "formation_energy_with_spin_orbit_eV_per_atom": -0.389, "band_gap_with_spin_orbit_eV": 0.0, "states_at_fermi_level_with_spin_orbit_per_eV_per_atom": 0.81, "dimensions_of_bonding": 3, "is_polar": false, "nearest_neighbours_Å": {"Zr–Bi": 3.01, "Zr–Zr": 3.21}, "neighbours": {"Zr1": "8 Zr at 3.21 Å and 4 Bi at 3.22 Å [cuboctahedron]", "Zr2": "5 Bi (2 at 3.01, 1 at 3.02 and 2 at 3.04 Å) and 6 Zr (2 at 3.21, 2 at 3.57 and 2 at 3.62 Å)", "Bi": "6 Zr at 3.01 to 3.22 Å"}, "shortest_distances_of_other_pairs_Å": {"Bi–Bi": 3.95}, "lowest_mixture_of_other_formulas": [{"formula": "Zr10Bi7", "space_group": "P-31m", "share_of_atoms": 0.63, "formation_energy_eV_per_atom": -0.499, "structure_is_by_analogy": true}, {"formula": "ZrBi", "space_group": "Cmcm", "share_of_atoms": 0.37, "formation_energy_eV_per_atom": -0.51, "structure_is_from": "the Materials Project"}], "energy_above_that_mixture_meV_per_atom": 89}, "structure": {"cell": {"a": 11.08, "c": 3.954}, "sites": [["Zr", "2a", 0, 0, 0], ["Zr", "8h", 0.3112, 0.3723, 0], ["Bi", "8h", 0.0531, 0.2853, 0]], "relaxed_in": "r²SCAN+rVV10", "before_relaxation": {"source": "a calculated one from the Alexandria database", "space_group": "I4/m", "cell": {"a": 11.225, "c": 3.89}, "sites": [["Zr", "2a", 0, 0, 0], ["Zr", "8h", 0.3114, 0.3714, 0], ["Bi", "8h", 0.0524, 0.2874, 0]]}}, "notes_on_the_results": {"notes": ["The formation energy is relative to ω-Zr (lower in r²SCAN+rVV10 than its usual form) and rhombohedral Bi.", "Another structure of this formula, one built by analogy in space group P6_3/mcm, lies 29 meV per atom below the crystal. That structure has a formation energy of −0.443 eV per atom and 23.6 Å³ per atom, and is listed with 18 atoms in its primitive cell. On its own mesh of k-points, that structure's gap is zero in r²SCAN+rVV10.", "DFT often gives a metal weak moments that the real one lacks, so this one's may not be real."]}, "run_times": {"relaxation_and_ground_state": ["The learned potential PET-MAD, first guess at the structure, which DFT may not use (9 atoms): 9 s on 4 vCPUs (AMD EPYC).", "r²SCAN+rVV10 single point, 2 runs (9 atoms): 11 s (48 k-points, spin-polarised) and 12 s (160 k-points, light settings) on 4 vCPUs (AMD EPYC).", "r²SCAN+rVV10 single point, 17 runs: from 7 s (9 atoms, 160 k-points, spin-polarised, light settings) to 2.1 min (18 atoms, 324 k-points, spin-polarised) on 16 vCPUs (AMD EPYC), summing to 9.9 min.", "r²SCAN+rVV10 relaxation, 6 runs: from 12 s (9 atoms, 160 k-points, 8 steps) to 10 min (18 atoms, 324 k-points, spin-polarised, 11 steps) on 16 vCPUs (AMD EPYC), summing to 15 min.", "r²SCAN+rVV10 relaxation (18 atoms, 324 k-points, spin-polarised, 6 steps): 40 min on 16 vCPUs (AMD EPYC).", "r²SCAN+rVV10 single point with band energies (9 atoms, 648 k-points, bands at 166 k-points, spin-polarised): 31 s on 16 vCPUs (AMD EPYC).", "r²SCAN+rVV10 single point with density of states (9 atoms, 81 k-points, 648-point k-mesh for the density of states, spin-polarised): 15 s on 16 vCPUs (AMD EPYC).", "r²SCAN+rVV10+SOC single point with density of states (9 atoms, 81 k-points, 648-point k-mesh for the density of states): 30 s on 16 vCPUs (AMD EPYC).", "Together these used 18 vCPU-hours."]}}